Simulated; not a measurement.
{"series": "Ir(hfac)(CO)2* → Ir(CF3C(O)CC(CF3)O)(CO)2* + H* (hfac is hexafluoroacetylacetonate, C5HO2F6) on Ir(211)", "what_changes": "the layer that covers the face", "about": "These values are gathered from the members' own records, and the series may have further members that aren't given here. A pair of members is compared in the methods that have both. The methods disagree on it if two put it in opposite orders, each by more than any stated margin, and it's otherwise too close to tell if one is within that margin. Signs are counted likewise. A percentage is null where the mean size is within the margin. Agreement between methods doesn't show that they're right.", "quantities": [{"quantity": "the top above the free molecule, in eV", "methods_and_checks": ["Plane-wave PAW DFT. rev-vdW-DF2 made the structures and vibrations, from starts that learned potentials proposed, and r²SCAN+rVV10, optB88-vdW and RPBE are single points on those structures. optB88-vdW is close kin to rev-vdW-DF2, so their agreement shows little. RPBE has no dispersion, so it binds large fragments too weakly, to the slab and to each other. A star marks what is adsorbed. Energies are electronic, with no zero-point energy unless they say so. PET-MAD ran with D3 dispersion. A covered cell keeps its whole layer, and no barrier to getting through that is counted. Against 15 barriers of small molecules on Ru, Rh, Ir and NiAl, derived from measurements (three are those of functionals that match molecular beams, one of them RPBE), the mean absolute error was 0.41 eV (46% of the mean size) in rev-vdW-DF2, 0.50 (55%) in r²SCAN+rVV10, 0.35 (39%) in optB88-vdW and 0.16 (18%) in RPBE. On average rev-vdW-DF2 put the 7 from the gas 0.56 eV (77%) too low, the 5 splittings on the surface 0.29 eV (31%) too low and the 3 recombinations 0.28 eV (22%) too high. In rev-vdW-DF2, 29 differences between them of over 0.2 eV (0.87 on average) were 58% off, and 86% had the right sign. So rev-vdW-DF2 missed our pass mark (0.2 eV and 25%, with differences under 50% off and 85% right in sign). RPBE met it. Trends between faces are barely tested. No measured case had a halogen, a precursor or a large ligand, or was on Mo or a silicide. That check is of clean faces. Among spectators only two values were checked, water's binding among O on Ru and CO's barrier to burning among O on Rh (with 0.44 of a layer, against the measured 0.5), and the mean absolute error was 0.18 eV (20% of the mean size) in rev-vdW-DF2, 0.33 (37%) in r²SCAN+rVV10, 0.18 (21%) in optB88-vdW and 0.27 (30%) in RPBE. These are too few for a pass."], "members": [{"member": "none", "rev-vdW-DF2": -2.62, "r²SCAN+rVV10": -3.44, "optB88-vdW": -2.48, "RPBE": 0.05}, {"member": "hfac*, 2 in the cell, or 1.1 a nm² (hfac is hexafluoroacetylacetonate, C5HO2F6)", "note": "Its own record lists doubts.", "rev-vdW-DF2": -2.5, "r²SCAN+rVV10": -3.22, "optB88-vdW": -2.43, "RPBE": 0.55}, {"member": "B*, 4 in the cell, or 2.2 a nm²", "note": "Its own record lists doubts.", "rev-vdW-DF2": -2.21, "r²SCAN+rVV10": -2.92, "optB88-vdW": -2.1, "RPBE": 0.39}, {"member": "Si*, 4 in the cell, or 2.2 a nm²", "note": "Its own record lists doubts.", "rev-vdW-DF2": -2.69, "r²SCAN+rVV10": -3.59, "optB88-vdW": -2.51, "RPBE": 0.24}, {"member": "Al*, 8 in the cell, or 4.4 a nm²", "note": "Its own record lists doubts.", "rev-vdW-DF2": -4.08, "r²SCAN+rVV10": -4.99, "optB88-vdW": -4.06, "RPBE": -0.88}, {"member": "CH3*, 10 in the cell, or 5.5 a nm²", "note": "Its own record lists doubts.", "rev-vdW-DF2": -1.88, "r²SCAN+rVV10": -2.51, "optB88-vdW": -1.92, "RPBE": 1.43}, {"member": "H*, 10 in the cell, or 5.5 a nm²", "note": "Its own record lists doubts.", "rev-vdW-DF2": -1.58, "r²SCAN+rVV10": -2.36, "optB88-vdW": -1.4, "RPBE": 1.29}, {"member": "CO*, 14 in the cell, or 7.7 a nm²", "note": "Its own record lists doubts.", "rev-vdW-DF2": 0.1, "r²SCAN+rVV10": -0.82, "optB88-vdW": 0.21, "RPBE": 4.75}, {"member": "NH*, 14 in the cell, or 7.7 a nm²", "note": "Its own record lists doubts.", "rev-vdW-DF2": -0.16, "r²SCAN+rVV10": -0.83, "optB88-vdW": -0.1, "RPBE": 3.17}, {"member": "O*, 14 in the cell, or 7.7 a nm²", "note": "Its own record lists doubts.", "rev-vdW-DF2": 0.83, "r²SCAN+rVV10": -0.04, "optB88-vdW": 0.89, "RPBE": 4.35}], "agreement": {"margin": 0.05, "all methods but RPBE": {"on_each_member's_sign": {"agree": 8, "disagree": 1, "too_close_to_tell": 1}, "on_each_pair's_order": {"agree": 42, "disagree": 0, "too_close_to_tell": 3}}, "all methods": {"on_each_member's_sign": {"agree": 1, "disagree": 7, "too_close_to_tell": 2}, "on_each_pair's_order": {"agree": 39, "disagree": 4, "too_close_to_tell": 2}}, "r²SCAN+rVV10 against rev-vdW-DF2": {"on_each_member's_sign": {"agree": 8, "disagree": 1, "too_close_to_tell": 1}, "on_each_pair's_order": {"agree": 44, "disagree": 0, "too_close_to_tell": 1}, "mean_difference": -0.793, "mean_absolute_difference_as_percent_of_the_mean_size": 42.5, "mean_absolute_difference_in_changes_between_members_as_percent_of_their_mean_size": 7.2}, "optB88-vdW against rev-vdW-DF2": {"on_each_member's_sign": {"agree": 10, "disagree": 0}, "on_each_pair's_order": {"agree": 43, "disagree": 0, "too_close_to_tell": 2}, "mean_difference": 0.089, "mean_absolute_difference_as_percent_of_the_mean_size": 5.2, "mean_absolute_difference_in_changes_between_members_as_percent_of_their_mean_size": 4.7}, "RPBE against rev-vdW-DF2": {"on_each_member's_sign": {"agree": 3, "disagree": 6, "too_close_to_tell": 1}, "on_each_pair's_order": {"agree": 41, "disagree": 4}, "mean_difference": 3.21, "mean_absolute_difference_as_percent_of_the_mean_size": 172.3, "mean_absolute_difference_in_changes_between_members_as_percent_of_their_mean_size": 35.4}}}]}